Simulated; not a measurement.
{"formula": "YInSeS", "space_group": "P-6m2", "property": "large polarons", "method": {"name": "r²SCAN+rVV10, by Fröhlich's model and Feynman's solution of it, from the band masses, the Born charges and the vibrations at Γ, with the response to a field in r²SCAN", "program": "dft", "known_error": "In our tests on six simple semiconductors and halides, the electrons' coupling lay within 20% of the value that follows from measurements in five (listed by Devreese, arXiv:cond-mat/0004497) and was half of it in CuCl (whose measured phonon we took from memory), and holes, edges of d or f bands and compounds of Pb, Bi or Po weren't tested."}, "notes": ["Spin–orbit coupling is left out. Where an edge is made of the levels of In or Se, other than s levels, it can change that carrier's mass severalfold, and the other values change with the mass.", "Masses are in electron masses, at the polar phonons' energy from each band edge, and α is the Fröhlich coupling. The model leaves out short-range forces, which can trap a carrier whatever its α.", "Here k is in the reciprocal vectors of the cell that is given."], "caution": "Some of these results are doubtful; see the notes after them.", "structure": {"cell": {"a": 4.017, "c": 15.207}, "sites": [["Y", "2g", 0, 0, 0.2426], ["In", "1c", "1/3", "2/3", 0], ["In", "1f", "2/3", "1/3", 0.5], ["Se", "2h", "1/3", "2/3", 0.3517], ["S", "2i", "2/3", "1/3", 0.1453]], "relaxed_in": "r²SCAN+rVV10", "starting_structure": "a calculated one from the Open Quantum Materials Database"}, "values": {"electron_frohlich_coupling": 1.61, "electron_polaron_binding_meV": 37, "electron_polaron_mass_m_e": 0.65, "hole_frohlich_coupling": 1.27, "hole_polaron_binding_meV": 29, "hole_polaron_mass_m_e": 0.36, "mean_longitudinal_polar_phonon_meV": 23}, "ground_state": {"method": "r²SCAN+rVV10", "program": "dft", "energy_above_hull_meV_per_atom": 73, "magnetic_order": "none"}, "notes_on_the_results": {"notes": ["ε∞ is 8.17 and ε₀ is 33.2, and 1/ε∞ − 1/ε₀, as a mean over directions, is 0.0910. The longitudinal polar modes that screen most lie between 10 and 35 meV. One mean stands for them only roughly.", "Electrons, at K: the conductivity mass is 0.48, and α uses ⟨√m⟩² = 0.48. Summed over the polar modes, α is 1.61, and with a mean phonon of 23 meV the length √(ħ/2mω) is 18.7 Å. The polaron is bound by 37.1 meV, and its mass is 0.65. Another valley at a point near k = (0.46, 0.09, 0), 0.13 eV further from the gap, is left out.", "Holes, at Γ: the conductivity mass is 0.28, and α uses ⟨√m⟩² = 0.30. Summed over the polar modes, α is 1.27, and with a mean phonon of 22 meV the length √(ħ/2mω) is 23.7 Å. The polaron is bound by 29.1 meV, and its mass is 0.36. With the band's anisotropy, the coupling is taken to add to the polaron's mass as α = 1.43 would in a round band.", "With so narrow a calculated gap, ε∞ and a light band's mass can be far off, and the polarons' values with them.", "The remaining notes are on the crystal's structure and ground state.", "At its size, the gap in r²SCAN+rVV10 is typically 20 to 40% too narrow, by our tests, and can be under half the real one."]}, "run_times": {"this_property": ["r²SCAN+rVV10 finite-difference Γ-point phonons with their ground state (8 atoms, 98 k-points): 17 s on 16 vCPUs (AMD EPYC).", "r²SCAN DFPT permittivity and Born charges with their ground state (8 atoms, 98 k-points, further k-points of its own for the field's response): 17 s on 16 vCPUs (AMD EPYC).", "r²SCAN+rVV10 single point with band energies, 5 runs (8 atoms, 128 k-points): from 11 s (bands at 9 k-points) to 46 s (bands at 56 k-points) on 4 vCPUs (Intel Xeon), summing to 2.3 min.", "Together these used 18 vCPU-minutes."]}}